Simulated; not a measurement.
{"series": "The ions of NbOBrₙ, in the gas", "what_changes": "the number of Br ligands, n", "about": "These values are gathered from the members' own records, and the series may have further members that aren't given here. A pair of members is compared in the methods that have both. The methods disagree on it if two put it in opposite orders, each by more than any stated margin, and it's otherwise too close to tell if one is within that margin. Signs are counted likewise. A percentage is null where the mean size is within the margin. Agreement between methods doesn't show that they're right.", "quantities": [{"quantity": "the vertical ionisation energy, in eV", "methods_and_checks": ["Single points in PySCF, in a triple-zeta basis with diffuse functions (quadruple zeta for CCSD(T)), on ωB97X-D3(BJ) structures, with a shared spin–orbit shift and, unless the value is vertical, zero-point energy. A member may never have been made. The check that follows covers only the members that are marked as within it. On 24 measured vertical ionisation energies of transition metals' compounds (d⁰ and d¹⁰ halides and oxides, metallocenes and two carbonyls), ωB97M-V is off by a mean of 0.22 eV (2.3%), which passes the limit of 5% that was set beforehand, as do its trends."], "members": [{"member": "NbO", "ωB97M-V": 7.02, "PBE0-D3(BJ)": 7.31, "r²SCAN-D4": 7.48, "B2GP-PLYP-D3(BJ)": 7.1, "CCSD(T)": 7.18}, {"member": "NbOBr", "ωB97M-V": 7.97, "PBE0-D3(BJ)": 7.98, "r²SCAN-D4": 7.91, "B2GP-PLYP-D3(BJ)": 7.78, "CCSD(T)": 7.84}, {"member": "NbOBr2", "ωB97M-V": 8.94, "PBE0-D3(BJ)": 8.83, "r²SCAN-D4": 8.71, "B2GP-PLYP-D3(BJ)": 8.65, "CCSD(T)": 8.8}, {"member": "NbOBr3", "ωB97M-V": 11.0, "PBE0-D3(BJ)": 10.65, "r²SCAN-D4": 10.5, "B2GP-PLYP-D3(BJ)": 10.81, "CCSD(T)": 10.94}], "agreement": {"margin": 0.05, "all methods": {"on_each_member's_sign": {"agree": 4, "disagree": 0}, "on_each_pair's_order": {"agree": 6, "disagree": 0}}, "PBE0-D3(BJ) against ωB97M-V": {"on_each_member's_sign": {"agree": 4, "disagree": 0}, "on_each_pair's_order": {"agree": 6, "disagree": 0}, "mean_difference": -0.04, "mean_absolute_difference_as_percent_of_the_mean_size": 2.2, "mean_absolute_difference_in_changes_between_members_as_percent_of_their_mean_size": 15.8}, "r²SCAN-D4 against ωB97M-V": {"on_each_member's_sign": {"agree": 4, "disagree": 0}, "on_each_pair's_order": {"agree": 6, "disagree": 0}, "mean_difference": -0.0825, "mean_absolute_difference_as_percent_of_the_mean_size": 3.6, "mean_absolute_difference_in_changes_between_members_as_percent_of_their_mean_size": 23.6}, "B2GP-PLYP-D3(BJ) against ωB97M-V": {"on_each_member's_sign": {"agree": 4, "disagree": 0}, "on_each_pair's_order": {"agree": 6, "disagree": 0}, "mean_difference": -0.147, "mean_absolute_difference_as_percent_of_the_mean_size": 2.1, "mean_absolute_difference_in_changes_between_members_as_percent_of_their_mean_size": 8.6}, "CCSD(T) against ωB97M-V": {"on_each_member's_sign": {"agree": 4, "disagree": 0}, "on_each_pair's_order": {"agree": 6, "disagree": 0}, "mean_difference": -0.0425, "mean_absolute_difference_as_percent_of_the_mean_size": 1.4, "mean_absolute_difference_in_changes_between_members_as_percent_of_their_mean_size": 7.5}}}, {"quantity": "the adiabatic ionisation energy, in eV", "methods_and_checks": ["Single points in PySCF, in a triple-zeta basis with diffuse functions (quadruple zeta for CCSD(T)), on ωB97X-D3(BJ) structures, with a shared spin–orbit shift and, unless the value is vertical, zero-point energy. A member may never have been made. Each ion has the lowest form that any start reached. Other isomers weren't searched for, and may lie lower. The check that follows covers only the members that are marked as within it. On 23 measured adiabatic ionisation energies of transition metals' compounds (small oxides, carbonyls, Cp compounds and three monofluorides), ωB97M-V is off by a mean of 0.22 eV (2.9%), which passes the limit of 5% that was set beforehand, as do its trends."], "members": [{"member": "NbO", "note": "It's within the check.", "ωB97M-V": 6.98, "PBE0-D3(BJ)": 7.26, "r²SCAN-D4": 7.47, "B2GP-PLYP-D3(BJ)": 7.11, "CCSD(T)": 7.18}, {"member": "NbOBr", "ωB97M-V": 7.84, "PBE0-D3(BJ)": 7.84, "r²SCAN-D4": 7.79, "B2GP-PLYP-D3(BJ)": 7.69, "CCSD(T)": 7.76}, {"member": "NbOBr2", "ωB97M-V": 8.59, "PBE0-D3(BJ)": 8.44, "r²SCAN-D4": 8.35, "B2GP-PLYP-D3(BJ)": 8.31, "CCSD(T)": 8.48}, {"member": "NbOBr3", "ωB97M-V": 10.68, "PBE0-D3(BJ)": 10.56, "r²SCAN-D4": 10.56, "B2GP-PLYP-D3(BJ)": 10.66, "CCSD(T)": 10.75}], "agreement": {"margin": 0.05, "all methods": {"on_each_member's_sign": {"agree": 4, "disagree": 0}, "on_each_pair's_order": {"agree": 6, "disagree": 0}}, "PBE0-D3(BJ) against ωB97M-V": {"on_each_member's_sign": {"agree": 4, "disagree": 0}, "on_each_pair's_order": {"agree": 6, "disagree": 0}, "mean_difference": 0.0025, "mean_absolute_difference_as_percent_of_the_mean_size": 1.6, "mean_absolute_difference_in_changes_between_members_as_percent_of_their_mean_size": 11.9}, "r²SCAN-D4 against ωB97M-V": {"on_each_member's_sign": {"agree": 4, "disagree": 0}, "on_each_pair's_order": {"agree": 6, "disagree": 0}, "mean_difference": 0.02, "mean_absolute_difference_as_percent_of_the_mean_size": 2.6, "mean_absolute_difference_in_changes_between_members_as_percent_of_their_mean_size": 19.1}, "B2GP-PLYP-D3(BJ) against ωB97M-V": {"on_each_member's_sign": {"agree": 4, "disagree": 0}, "on_each_pair's_order": {"agree": 6, "disagree": 0}, "mean_difference": -0.08, "mean_absolute_difference_as_percent_of_the_mean_size": 1.7, "mean_absolute_difference_in_changes_between_members_as_percent_of_their_mean_size": 11.5}, "CCSD(T) against ωB97M-V": {"on_each_member's_sign": {"agree": 4, "disagree": 0}, "on_each_pair's_order": {"agree": 6, "disagree": 0}, "mean_difference": 0.02, "mean_absolute_difference_as_percent_of_the_mean_size": 1.3, "mean_absolute_difference_in_changes_between_members_as_percent_of_their_mean_size": 9.1}}}, {"quantity": "the adiabatic electron affinity, in eV", "methods_and_checks": ["Single points in PySCF, in a triple-zeta basis with diffuse functions (quadruple zeta for CCSD(T)), on ωB97X-D3(BJ) structures, with a shared spin–orbit shift and, unless the value is vertical, zero-point energy. A member may never have been made. Each ion has the lowest form that any start reached. Other isomers weren't searched for, and may lie lower. The check that follows covers only the members that are marked as within it. On 36 measured adiabatic electron affinities of transition metals' compounds (mostly oxides and carbonyls, with only two halides), ωB97M-V is off by a mean of 0.20 eV (9.8%), which passes the limit of 12% that was set beforehand, as do its trends."], "members": [{"member": "NbO", "note": "It's within the check. In the reference determinant of B2GP-PLYP-D3(BJ), NbO⁻ is a mixture of spins (⟨S²⟩ is 2.24, against 2.00 for a pure triplet), which makes B2GP-PLYP-D3(BJ) less sure.", "ωB97M-V": 1.16, "PBE0-D3(BJ)": 0.93, "r²SCAN-D4": 0.87, "B2GP-PLYP-D3(BJ)": 1.02, "CCSD(T)": 1.26}, {"member": "NbOBr", "ωB97M-V": 1.69, "PBE0-D3(BJ)": 1.73, "r²SCAN-D4": 1.71, "B2GP-PLYP-D3(BJ)": 1.64, "CCSD(T)": 1.78}, {"member": "NbOBr2", "ωB97M-V": 2.34, "PBE0-D3(BJ)": 2.27, "r²SCAN-D4": 2.16, "B2GP-PLYP-D3(BJ)": 2.15, "CCSD(T)": 2.24}, {"member": "NbOBr3", "ωB97M-V": 2.55, "PBE0-D3(BJ)": 2.35, "r²SCAN-D4": 2.19, "B2GP-PLYP-D3(BJ)": 2.2, "CCSD(T)": 2.37}], "agreement": {"margin": 0.05, "all methods": {"on_each_member's_sign": {"agree": 4, "disagree": 0}, "on_each_pair's_order": {"agree": 5, "disagree": 0, "too_close_to_tell": 1}}, "PBE0-D3(BJ) against ωB97M-V": {"on_each_member's_sign": {"agree": 4, "disagree": 0}, "on_each_pair's_order": {"agree": 6, "disagree": 0}, "mean_difference": -0.115, "mean_absolute_difference_as_percent_of_the_mean_size": 7.0, "mean_absolute_difference_in_changes_between_members_as_percent_of_their_mean_size": 19.5}, "r²SCAN-D4 against ωB97M-V": {"on_each_member's_sign": {"agree": 4, "disagree": 0}, "on_each_pair's_order": {"agree": 5, "disagree": 0, "too_close_to_tell": 1}, "mean_difference": -0.202, "mean_absolute_difference_as_percent_of_the_mean_size": 11.0, "mean_absolute_difference_in_changes_between_members_as_percent_of_their_mean_size": 25.9}, "B2GP-PLYP-D3(BJ) against ωB97M-V": {"on_each_member's_sign": {"agree": 4, "disagree": 0}, "on_each_pair's_order": {"agree": 5, "disagree": 0, "too_close_to_tell": 1}, "mean_difference": -0.182, "mean_absolute_difference_as_percent_of_the_mean_size": 9.4, "mean_absolute_difference_in_changes_between_members_as_percent_of_their_mean_size": 19.7}, "CCSD(T) against ωB97M-V": {"on_each_member's_sign": {"agree": 4, "disagree": 0}, "on_each_pair's_order": {"agree": 6, "disagree": 0}, "mean_difference": -0.0225, "mean_absolute_difference_as_percent_of_the_mean_size": 6.1, "mean_absolute_difference_in_changes_between_members_as_percent_of_their_mean_size": 21.4}}}, {"quantity": "the peak of the total cross section for ionisation by electrons, in Å²", "methods_and_checks": ["The binary-encounter-Bethe (BEB) model, on PySCF's Hartree–Fock orbitals with its threshold moved to DFT's ionisation energy, or on G₀W₀'s levels from ωB97X-D3(BJ). Both have core potentials beyond Ne. On 1 measured peak cross section of a transition metal's compound, BEB on Hartree–Fock's levels is off by 0.30 Å² (2.0%), but that is too few to judge."], "members": [{"member": "NbO", "BEB on Hartree–Fock's levels": 6.87, "BEB on G₀W₀'s levels": 7.9}, {"member": "NbOBr", "BEB on Hartree–Fock's levels": 10.3, "BEB on G₀W₀'s levels": 11.6}, {"member": "NbOBr2", "BEB on Hartree–Fock's levels": 12.6, "BEB on G₀W₀'s levels": 14.2}, {"member": "NbOBr3", "BEB on Hartree–Fock's levels": 15.5, "BEB on G₀W₀'s levels": 17.8}], "agreement": {"BEB on G₀W₀'s levels against BEB on Hartree–Fock's levels": {"on_each_member's_sign": {"agree": 4, "disagree": 0}, "on_each_pair's_order": {"agree": 6, "disagree": 0}, "mean_difference": 1.56, "mean_absolute_difference_as_percent_of_the_mean_size": 13.8, "mean_absolute_difference_in_changes_between_members_as_percent_of_their_mean_size": 14.6}}}, {"quantity": "the mean static electronic polarisability, in Å³", "methods_and_checks": ["ωB97M-V without its VV10 term, in PySCF, with all electrons in x2c-TZVPPall and diffuse functions. The polarisability is the electronic part alone, from the dipole in small static fields. The check that follows covers only the members that are marked as within it. On 16 measured polarisabilities (of hydrides, halides, three metallocenes and OsO4), ωB97M-V is off by a mean of 0.31 Å³ (3.6%), which passes the limit of 6% that was set beforehand, as do its trends."], "members": [{"member": "NbO", "ωB97M-V": 15.2}, {"member": "NbOBr", "ωB97M-V": 11.6}, {"member": "NbOBr2", "ωB97M-V": 12.8}, {"member": "NbOBr3", "ωB97M-V": 16.0}]}]}